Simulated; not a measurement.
{"formula": "RbCr(SO4)2", "space_group": "P-3", "property": "band gap and magnetic moments under pressure", "method": {"name": "r²SCAN+U (U = 1 eV on Cr), from cells of slightly less and more volume with the shape and atoms relaxed, at 0 K", "program": "dft", "known_error": "In our tests of r²SCAN on nine mostly stiff crystals without moments, the gap's dE/d ln V was on average 1.0 eV from the measured one and its dE/dP 7 meV per GPa, though a soft crystal's error per GPa can be many times that, and those tests say nothing of a magnet's slopes."}, "notes": ["The remaining notes are on the crystal's structure and ground state.", "In our tests on oxides, the gap in r²SCAN with a U missed measured ones by 0.5 eV on average, and was about as often too wide as too narrow.", "r²SCAN+U can choose the wrong magnetic order, or give one to a crystal that really has none."], "caution": "Some of these results are doubtful; see the notes after them.", "structure": {"cell": {"a": 4.8, "c": 8.377}, "sites": [["Rb", "1a", 0, 0, 0], ["Cr", "1b", 0, 0, 0.5], ["S", "2d", "1/3", "2/3", 0.3], ["O", "2d", "1/3", "2/3", 0.1268], ["O", "6g", 0.0626, 0.3569, 0.3592]], "relaxed_in": "r²SCAN+U (U = 1 eV on Cr)", "starting_structure": "a calculated one from the Open Quantum Materials Database"}, "values": {"gap_slope_with_pressure_meV_per_GPa": 37.0, "gap_slope_with_log_volume_eV": -1.06, "least_direct_gap_slope_with_log_volume_eV": -0.99, "log_moment_slope_with_log_volume": 0.01, "hydrostatic_bulk_modulus_GPa": 28.8}, "ground_state": {"method": "r²SCAN+U", "program": "dft", "energy_above_hull_meV_per_atom": 0, "band_gap_eV": 3.44, "magnetic_order": "ferromagnetic", "kind_of_order_is_decided_in_this_method": false}, "notes_on_the_results": {"notes": ["With 2% less and more volume (steps of 0.02 in ln V), and the shape and atoms relaxed, in the same magnetic order, the pressure changes by +0.60 and −0.55 GPa, which is a bulk modulus of 28.8 GPa. Each 1% of volume changes a by 0.17% and c by 0.66%.", "The r²SCAN+U gap changes by +20 meV when squeezed and by −22 meV when stretched, so dE/d ln V is −1.06 eV and dE/dP is 37.0 meV per GPa.", "The least direct gap changes by +20 meV when squeezed and by −20 meV when stretched, so its dE/d ln V is −0.99 eV and its dE/dP is 34.4 meV per GPa.", "The integral of the spin density's size, which is 0.26 μB per atom, changes by −0.02% when squeezed and by +0.02% when stretched, so d ln m/d ln V is 0.01. The net moment doesn't change.", "A slope of under 1 eV in the volume is within the method's error, so even its sign is unsure.", "The remaining notes are on the crystal's structure and ground state.", "The magnetic order is undecided, since the lowest states are too close to rank with confidence."]}, "run_times": {"this_property": ["r²SCAN+U relaxation in a fixed cell, 5 runs (12 atoms, 288 k-points, spin-polarised): from 12 s (2 steps) to 26 s (5 steps) on 16 vCPUs (AMD EPYC), summing to 93 s.", "r²SCAN+U single point with band energies, 3 runs (12 atoms, 288 k-points, spin-polarised): from 12 s (bands at 50 k-points) to 15 s (bands at 51 k-points) on 16 vCPUs (AMD EPYC), summing to 39 s.", "Together these used 35 vCPU-minutes."]}}